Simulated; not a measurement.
{"fragment": "Hf(cyclo[CCHCHCHCH])(CH3)2Cp", "formula": "HfC12H15", "abbreviations": {"Cp": "cyclopentadienyl, C5H5"}, "face": "HfN(100)", "about": "Part of a network of reactions for the thermal atomic layer deposition of HfN on itself. The slab was cut from the crystal at rev-vdW-DF2's lattice (a = 4.529 Å), and is 6.9 Å thick, with its lowest 50% of atoms held and Hf and N outermost. In rev-vdW-DF2 it had the lowest surface energy of 6 endings with the film's own formula, of 6 low-index faces that aren't polar, each in its smallest cell. In rev-vdW-DF2's tests of this slab with Cl, CO and an adatom, a finer k-mesh than the energies' moved an energy of adsorption by up to 0.02 eV (1.1%), a wider cell (where the site was the same) by 0.01 eV (0.6%), and more held layers by 0.07 eV (3.0%), where the percentages are of those energies' mean size. Its low work function can bring the program's warning of density in the vacuum, but 7.5 Å more vacuum moved the energies of NH₃, NH₂ and Br by at most 0.001 eV (0.1% of their binding). Vibrations are taken on a rigid slab, so by the reduced mass the stretch of a bond to one of its N, other than H's, can be a quarter or more too low.", "method": "Plane-wave PAW DFT. rev-vdW-DF2 made the structures and vibrations, from starts that learned potentials proposed, and r²SCAN+rVV10, optB88-vdW and RPBE are single points on those structures. optB88-vdW is close kin to rev-vdW-DF2, so their agreement shows little, and RPBE has no dispersion, so it binds large fragments too weakly. A star marks what is adsorbed. Each fragment is alone in its cell on a clean face, where a film that grows is crowded and rough. Energies are electronic, with no zero-point energy unless they say so. The slab is Hf60N60, with its lowest 60 atoms held, in a cell of 1.54 nm² by 27.5 Å, with a dipole correction. Its k-mesh is 2×2 shifted for structures and 3×3 shifted for energies, which are extrapolated from a Gaussian smearing of 0.2 eV. Each energy had a search for lower electronic states. rev-vdW-DF2's also tested for a magnet, and the other methods have spin only where it found one. Free molecules and solids were relaxed in rev-vdW-DF2 too, in cells and meshes of their own, and each method has one cutoff for them and the slab. Atoms count as bonded within 1.22 times the sum of their covalent radii plus 0.1 Å, and hollows of different stacking aren't told apart. Wavenumbers are with the slab held still, so by the reduced mass the stretch of a bond to one of its atoms is too low, by up to about half where that atom is much the lighter.", "search": "The learned potential PET-MAD relaxed 112 starts, which were made by docking it at random sites. It then tried 96 changes to the lowest. Another learned potential relaxed 144 more starts. DFT relaxed 4 of the proposed structures.", "known_errors": ["Against 9 binding energies of H, O and small molecules on Ru, Rh and Ir, derived from measurements, the mean absolute error was 0.33 eV (29% of the mean size) in rev-vdW-DF2, 0.49 (43%) in r²SCAN+rVV10, 0.33 (29%) in optB88-vdW and 0.29 (25%) in RPBE. In rev-vdW-DF2, all of them were too strong. RPBE's error is mostly that of NH₃ and two alkanes, which it binds too weakly or not at all. In rev-vdW-DF2, 7 differences between them of over 0.2 eV (0.61 on average) were 25% off, and 100% had the right sign. So rev-vdW-DF2 missed our pass mark (0.2 eV and 25%, with differences under 50% off and 85% right in sign). Trends between faces are barely tested. No measured case had a halogen, a precursor or a large ligand, or was on Mo or a compound.", "In all 26 whole reactions that were checked against tabulated enthalpies (of metal halides, carbonyls and RuO₄), all four methods put the way from the gaseous precursor to the film too far uphill, by a mean 1.6 to 1.9 eV a molecule (47% to 57% of the mean size). Their spread doesn't show this error, and how it's shared among the steps is unknown.", "A random 75 early fragments were searched again, about three times as hard and from another seed. In rev-vdW-DF2 that found a state over 0.1 eV lower (3% of a mean formation energy) in 6 of them, by at most 0.8 eV. The larger ones among them had had about 50 to 65 starts on PET-MAD, where later ones have 112."], "first_starts_that_became_something_else_on_PET-MAD": {"Hf([CH]1[CH][CH][C]([CH]2[CH][CH][CH][CH]2)[CH]1)(CH3)2*": 5, "Hf(cyclo[CCHCHCHCH])(CH3)(Cp)* + CH3*": 4, "Hf(MeCp)(CH3)(Cp)*": 3, "Hf(cyclo[CCHCHCHCH])(CH3)2* + (Cp)*": 1}, "formation_energy_eV": {"reaction": "Hf(solid) + 12 CH4(g) → Hf(cyclo[CCHCHCHCH])(CH3)2(Cp)* + 16.5 H2(g)", "rev-vdW-DF2": 8.5, "r²SCAN+rVV10": 9.15, "optB88-vdW": 8.07, "RPBE": 12.64, "range": "4.57 eV, 48% of their mean size (1.08 eV without RPBE)", "signs": "agree"}, "in_rev-vdW-DF2": {"bonded": "Hf to 4 Hf and 1 N; C to 1 Hf (×4)", "bonds_to_the_slab_Å": {"Hf1–N(s)": [2.19], "Hf1–Hf(s)": [3.19, 3.19, 3.19, 3.27], "C2–Hf(s)": [2.4], "C6–Hf(s)": [2.4], "C16–Hf(s)": [2.79], "C20–Hf(s)": [2.35]}, "own_bonds_Å": {"Hf1–C2": 2.5, "Hf1–H5": 2.34, "Hf1–C6": 2.5, "Hf1–H7": 2.34, "Hf1–C10": 2.59, "Hf1–C12": 2.59, "C10–C12": 1.42, "Hf1–C14": 2.59, "C12–C14": 1.42, "Hf1–C16": 2.59, "C14–C16": 1.42, "Hf1–C18": 2.59, "C10–C18": 1.42, "C16–C18": 1.42, "Hf1–C20": 2.4, "C20–C21": 1.46, "C21–C23": 1.42, "C23–C25": 1.41, "C20–C27": 1.46, "C25–C27": 1.42}, "bader_charge_e": -1.26, "bader_charges_e": {"Hf1": 1.87, "C2": -0.56, "C6": -0.56, "C10": -0.14, "C12": -0.14, "C14": -0.13, "C16": -0.27, "C18": -0.12, "C20": -0.66, "C21": -0.17, "C23": -0.12, "C25": -0.12, "C27": -0.17}, "work_function_eV": {"clean": 2.87, "with_it": 3.11}, "d_band_centre_of_the_bonded_atoms_when_clean_eV": 1.44, "largest_move_of_a_slab_atom_Å": 0.17, "wavenumbers_cm-1": "56 70 72 79 101 130 138 145 180 188 207 222 223 229 235 258 309 311 321 336 344 374 389 471 504 579 582 593 594 596 631 700 714 782 787 798 812 816 821 828 832 835 879 921 981 983 1009 1026 1038 1039 1053 1090 1098 1120 1181 1184 1236 1246 1320 1353 1355 1360 1362 1382 1385 1392 1403 1413 1423 2841 2851 2911 2913 2967 2992 2993 3073 3084 3095 3102 3128 3140 3154 3157", "poses_and_their_eV_above_it_on_the_structures_mesh": [["Hf to 4 Hf and 1 N; C to 1 Hf (×4)", 0.0], ["Hf to 4 Hf and 1 N; C to 1 Hf (×5)", 0.07], ["C to 1 Hf (×2); H to 1 Hf (×2)", 0.99], ["C to 1 Hf (×3); H to 1 Hf (×2)", 0.99]], "structure_Å": "Hf1 0.00 0.00 2.25; C2 -1.94 1.58 2.38; H3 -2.92 1.26 2.74; H4 -2.03 2.64 2.08; H5 -1.30 1.65 3.28; C6 2.31 -0.95 2.37; H7 2.07 -0.35 3.28; H8 3.29 -0.53 2.08; H9 2.50 -1.97 2.74; C10 -1.20 -0.64 4.45; H11 -1.46 0.16 5.14; C12 0.02 -1.36 4.45; H13 0.85 -1.22 5.13; C14 -0.04 -2.32 3.40; H15 0.72 -3.05 3.14; C16 -1.30 -2.18 2.75; H17 -1.75 -2.93 2.09; C18 -2.01 -1.14 3.41; H19 -3.02 -0.82 3.16; C20 1.23 2.06 2.35; C21 2.67 2.26 2.51; H22 3.40 1.46 2.59; C23 2.97 3.61 2.80; H24 3.95 4.00 3.08; C25 1.75 4.33 2.80; H26 1.62 5.38 3.07; C27 0.72 3.42 2.50; H28 -0.34 3.68 2.57; Hf(s) -1.98 1.14 0.01; Hf(s) 1.16 1.94 0.00; Hf(s) -1.20 -2.00 -0.04; Hf(s) 1.93 -1.21 0.01; N(s) -0.01 -0.02 0.05"}, "run_times": ["a search for a fragment's poses with the learned potential PET-MAD (148 atoms): 1,592 s on 16 vCPUs (AMD EPYC).", "relaxations with a learned potential, and not DFT (148 atoms): 56 s on one shared H100.", "rev-vdW-DF2 relaxation of a slab, 5 runs (120 to 148 atoms): 125 to 2,797 s each on 16 vCPUs (AMD EPYC, Intel Xeon).", "a run of the DFT code that needed more memory, 3 runs (120 to 148 atoms): 268 to 399 s each on 16 vCPUs (AMD EPYC).", "rev-vdW-DF2 single point on a slab, with a search for lower electronic states, 3 runs (120 to 148 atoms): 659 to 1,333 s each on 32 vCPUs (AMD EPYC, Intel Xeon).", "r²SCAN+rVV10 single point on a slab, with a search for lower electronic states, 2 runs (120 to 148 atoms): 994 to 1,248 s each on 16 vCPUs (Intel Xeon).", "optB88-vdW single point on a slab, with a search for lower electronic states, 2 runs (120 to 148 atoms): 323 to 411 s each on 16 vCPUs (Intel Xeon).", "RPBE single point on a slab, with a search for lower electronic states, 2 runs (120 to 148 atoms): 226 to 254 s each on 16 vCPUs (Intel Xeon).", "rev-vdW-DF2 single point on a slab, with a search for lower electronic states (120 atoms): 122 s on 16 vCPUs (AMD EPYC).", "rev-vdW-DF2 force constants of an adsorbate by finite differences in the DFT code, 5 runs (148 atoms): 1,948 to 3,683 s each on 16 vCPUs (AMD EPYC, Intel Xeon)."]}